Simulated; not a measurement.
{"formula": "Cr3Fe4", "space_group": "I4/mmm", "property": "relaxed structure and formation energy", "method": {"name": "r²SCAN", "program": "dft", "known_error": "On magnetic metals in our tests, it missed measured formation enthalpies by 0.08 eV per atom and volumes by 2% on average. Its competing phases and elements may have used any of our builds. Put on one zero, their energies agreed within 0.13 meV per atom in nine of ten, but about one magnetic run in fifty ended in another state."}, "notes": ["A learned potential took the relaxation's first steps, and DFT finished it. No distortion of lower symmetry was looked for, except any that an order of spins or orbitals brings, so the crystal may be unstable against one.", "The hull is built from a list of measured and predicted phases of these elements, in the same method. Most of those were relaxed by a learned potential and then loosely by DFT, which in a few left the potential's cell as it was.", "In our tests the cohesive energies of 22 transition metals missed by 0.4 eV per atom on average, and a compound carries its elements' errors in proportion.", "The states at the Fermi level are averaged over about 0.1 eV.", "A label such as Cr1 counts that element's sites, in the structure's order.", "The formation energy is relative to antiferromagnetic bcc Cr and ferromagnetic bcc Fe.", "Our list of phases has no other structure of this formula, so none was compared.", "r²SCAN puts the magnetic metals Cr, Fe and Co too low in energy beside many of their compounds, so one that has been made can seem unstable, most of all where that element is among its competing phases. In our tests, the formation energies of CoSb, Co₂P, Zr₂Co, HfCo₂, FeGe, FeSi and Cr₃Si lay about 0.1 to 0.2 eV per atom above measured ones, but those of Pt's alloys with Cr or Fe (CrPt₃, FePt, FePt₃ and Fe₃Pt) lay about as far below.", "r²SCAN can give a metal moments that are too large, or that the real one lacks, and can choose the wrong order."], "values": {"formation_energy_eV_per_atom": 0.164, "energy_above_hull_meV_per_atom": 164, "cohesive_energy_eV_per_atom": 4.0, "band_gap_eV": 0.0, "states_at_fermi_level_per_eV_per_atom": 1.0, "unenhanced_sommerfeld_coefficient_mJ_per_K2_per_mol_of_atoms": 2.37, "density_g_per_cm3": 7.37, "volume_Å3_per_atom": 12.21, "magnetic_order": "antiferromagnetic", "kind_of_order_is_decided_in_this_method": true, "net_moment_μB_per_formula_unit": 0.0, "dimensions_of_bonding": 3, "is_polar": false, "nearest_neighbours_Å": {"Fe–Fe": 2.47, "Cr–Fe": 2.51, "Cr–Cr": 2.53}, "neighbours": {"Cr1": "10 Fe (8 at 2.51 and 2 at 2.79 Å) and 4 Cr at 2.92 Å", "Cr2": "8 Cr (4 at 2.53 and 4 at 2.92 Å) and 6 Fe (4 at 2.55, 1 at 2.85 and 1 at 2.95 Å)", "Fe1": "8 Fe (4 at 2.47 and 4 at 2.92 Å) and 6 Cr (4 at 2.55, 1 at 2.79 and 1 at 2.95 Å)", "Fe2": "9 Fe (4 at 2.47, 1 at 2.87 and 4 at 2.92 Å) and 5 Cr (4 at 2.51 and 1 at 2.85 Å)"}, "lowest_mixture_of_other_formulas": [{"formula": "Fe", "share_of_atoms": 0.571}, {"formula": "Cr", "share_of_atoms": 0.429}], "energy_above_that_mixture_meV_per_atom": 164}, "structure": {"cell": {"a": 2.919, "c": 20.065}, "sites": [["Cr", "2a", 0, 0, 0], ["Cr", "4e", 0, 0, 0.2864], ["Fe", "4e", 0, 0, 0.1392], ["Fe", "4e", 0, 0, 0.4284]], "relaxed_in": "r²SCAN", "before_relaxation": {"source": "a calculated one from the Alexandria database", "space_group": "I4/mmm", "cell": {"a": 2.863, "c": 19.562}, "sites": [["Cr", "2a", 0, 0, 0], ["Cr", "4e", 0, 0, 0.2844], ["Fe", "4e", 0, 0, 0.1428], ["Fe", "4e", 0, 0, 0.4287]]}}, "run_times": {"relaxation_and_ground_state": ["The learned potential PET-OMat, first guess at the structure, which DFT may not use (7 atoms): 12 s on 4 vCPUs (AMD EPYC).", "r²SCAN single point, 4 runs (7 atoms, spin-polarised): from 30 s (128 k-points) to 8.2 min (484 k-points, light settings) on 4 vCPUs (AMD EPYC), summing to 14 min.", "r²SCAN relaxation, 6 runs (spin-polarised): from 15 s (7 atoms, 484 k-points, 6 steps) to 27 s (14 atoms, 242 k-points, 7 steps) on 16 vCPUs (AMD EPYC), summing to 2.0 min.", "r²SCAN single point, 61 runs: from 9 s (7 atoms, 512 k-points, light settings) to 55 s (7 atoms, 512 k-points, spin-polarised, light settings) on 4 vCPUs (AMD EPYC), summing to 25 min.", "r²SCAN single point, 17 runs (14 atoms, spin-polarised): from 11 s (256 k-points, light settings) to 30 s (324 k-points, light settings) on 16 vCPUs (AMD EPYC), summing to 5.0 min.", "r²SCAN single point with band energies (14 atoms, 576 k-points, bands at 155 k-points, spin-polarised): 30 s on 16 vCPUs (AMD EPYC).", "Together these used 4.6 vCPU-hours."]}}